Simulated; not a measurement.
{"material": "amorphous Si₅₄Al₂₂B₁₇P₇ oxide", "family": "silicate glasses and oxynitrides", "design": {"base": "Si", "second": "Al", "second_percent": 22, "third": "P", "third_percent": 7, "fourth": "B", "fourth_percent": 17, "nitrogen": 0}, "nominal_atomic_percent": {"Al": 7.75, "B": 5.99, "O": 64.79, "P": 2.46, "Si": 19.01}, "method": "One cell of this glass, which learned potentials quenched from the melt and DFT then relaxed. One cell's values scatter about the glass's. Springs kept the hot anions from pairing. So fast a quench leaves more disorder than a real glass has, and the composition may really crystallise or unmix. VASP then calculated the cells in r²SCAN+rVV10 at one k-point, without spin. A cell counts as relaxed if no force is over 0.15 eV/Å. A learned potential proposes how the ions follow a strain or a field, and directions in which it slides are pinned. That can leave one cell's modulus a fifth too high. The moduli are Voigt's averages, an upper bound. Neighbours are counted within 1.32 times the cation's usual distance to its three nearest anions, and their means are over the cations. The mean bond length averages each kind of bond's median. The formation energy is from the elements' crystals and molecules, whose runs had their own cutoff and k-meshes, with no correction. The electrons' responses are plain r²SCAN's. The spectrum is of independent electrons on a finer mesh, with the empty bands raised by HSE06's shift. Tauc's line is fitted where α is 30,000 to 200,000 per cm, and no gap is given where it ends well below the cells' lowest transitions. The index is at 633 nm, from ε∞ in a finite field, with that spectrum's dispersion.", "check_against_measurements": {"summary": "Against measurements on dense films and bulk glasses of oxides and oxynitrides, this method's mean error, and its root-mean-square error in a change, were: density 1% low and 5% (45 cases); Young's modulus 18% low and 21% (29 cases); index 1% high and 3% (34 cases); dielectric constant κ 3% low and 37% (76 cases); Tauc gap 13% low and 23% (31 cases, and 1 with no value). Over amorphous materials of all sorts, they were 1% high and 2% for 50 bond lengths, and 1% high and 13% for 53 coordination numbers. No formation energy or thermal conductivity was compared.", "properties": {"density": {"bar": "met", "least_change_taken_as_resolved": "12%"}, "Young's modulus": {"bar": "missed, with an error in a change of 21% (23% among films), against a bar of 11% and 64% for predicting no change", "least_change_taken_as_resolved": "26%"}, "refractive index": {"bar": "missed, with an error in a change of 4.1% among films, against a bar of 3.5% and 19% for predicting no change", "least_change_taken_as_resolved": "7%"}, "dielectric constant κ": {"bar": "missed, with an error in a change of 37% (45% among films), against a bar of 15% and 90% for predicting no change", "least_change_taken_as_resolved": "57%"}, "Tauc gap": {"bar": "missed, with an error in a change of 23%, against a bar of 9% and 39% for predicting no change", "least_change_taken_as_resolved": "26%"}, "mean bond length": {"bar": "missed, with an error in a change of 2.7% among films, against a bar of 2% and 22% for predicting no change", "least_change_taken_as_resolved": "4%"}, "mean coordination number": {"bar": "missed, with an error in a change of 13% (15% among films), against a bar of 10% and 69% for predicting no change", "least_change_taken_as_resolved": "17%"}}}, "atoms_in_the_cell": {"Al": 8, "B": 6, "O": 64, "P": 2, "Si": 19}, "density_g_per_cm3": 2.198, "youngs_modulus_gpa": 62.538, "mean_coordination": 3.829, "mean_bond_length_angstrom": 1.606, "formation_energy_ev_per_atom": -2.868, "static_dielectric_constant": 4.064, "refractive_index": 1.476, "tauc_gap_ev": 6.782, "bulk_modulus_gpa": 35.321, "shear_modulus_gpa": 25.951, "electronic_dielectric_constant": 2.154, "hse06_gap_between_levels_at_gamma_ev": 5.765, "failures": [], "structure_from_the_learned_potential": {"cubic_cell_side_angstrom": 11.279, "positions_angstrom": {"Al": [[10.711, 0.953, 2.652], [8.912, 1.21, 11.085], [0.16, 8.072, 7.139], [6.849, 6.18, 8.651], [1.926, 10.579, 4.116], [1.188, 4.974, 6.808], [2.022, 1.446, 2.746], [6.591, 2.017, 4.607]], "B": [[0.739, 10.51, 8.838], [2.639, 9.431, 8.08], [10.081, 4.2, 4.168], [6.156, 8.533, 10.133], [1.988, 9.774, 10.823], [4.631, 6.582, 5.114]], "O": [[7.028, 7.842, 2.833], [7.304, 0.73, 0.08], [7.166, 5.275, 10.117], [1.344, 6.965, 6.349], [0.711, 2.559, 2.462], [2.74, 10.583, 0.305], [3.081, 1.671, 6.786], [4.816, 8.401, 10.513], [4.598, 10.784, 6.142], [8.84, 9.294, 3.989], [1.964, 1.107, 4.565], [3.809, 7.639, 5.321], [10.134, 1.078, 4.27], [3.349, 1.437, 1.733], [3.314, 8.296, 8.279], [3.59, 10.319, 3.724], [10.319, 8.418, 5.769], [4.217, 1.311, 10.589], [9.947, 1.037, 1.159], [3.319, 3.105, 4.4], [4.029, 3.555, 9.246], [8.755, 3.13, 10.752], [0.91, 10.358, 10.156], [10.562, 7.556, 3.385], [3.493, 6.14, 9.812], [10.88, 2.806, 9.142], [5.967, 6.664, 4.945], [9.918, 3.923, 2.81], [1.771, 6.901, 3.808], [10.876, 5.17, 7.356], [6.415, 2.732, 9.795], [10.473, 7.503, 8.398], [1.194, 9.393, 7.954], [3.114, 10.694, 8.19], [7.356, 5.283, 3.054], [1.608, 9.218, 5.147], [6.198, 9.816, 4.302], [5.169, 10.874, 1.097], [9.998, 5.288, 9.774], [9.372, 0.744, 9.477], [0.306, 0.301, 8.194], [5.104, 1.214, 8.204], [6.886, 9.433, 10.873], [5.661, 3.448, 5.301], [8.343, 5.979, 7.765], [10.939, 5.263, 4.497], [8.549, 6.929, 4.745], [11.128, 3.749, 0.289], [9.495, 3.488, 5.122], [2.716, 5.011, 7.573], [7.25, 2.659, 3.146], [5.035, 4.179, 2.976], [7.53, 10.299, 1.997], [0.955, 11.215, 2.742], [5.29, 1.003, 4.158], [7.835, 1.432, 5.593], [0.638, 5.375, 2.097], [5.326, 5.562, 7.98], [6.609, 3.853, 0.901], [4.0, 5.351, 4.948], [1.262, 3.449, 5.898], [6.669, 7.843, 9.129], [9.993, 1.693, 6.925], [2.245, 8.44, 10.621]], "P": [[9.591, 8.055, 4.513], [4.564, 3.999, 4.432]], "Si": [[7.165, 6.626, 3.871], [2.19, 7.714, 5.154], [3.882, 0.425, 0.61], [6.699, 10.661, 0.624], [9.855, 6.0, 8.284], [4.029, 0.453, 7.304], [6.646, 3.937, 2.472], [4.902, 10.792, 4.525], [4.926, 2.234, 9.475], [7.321, 9.382, 3.254], [7.188, 3.822, 10.676], [10.222, 3.792, 10.237], [0.356, 6.254, 3.414], [9.366, 1.87, 5.452], [11.245, 3.895, 1.86], [3.516, 7.741, 9.851], [2.339, 2.358, 5.557], [10.384, 1.4, 8.448], [3.931, 5.065, 8.61]]}}, "structure_relaxed_by_dft": {"cubic_cell_side_angstrom": 11.281, "positions_angstrom": {"Al": [[10.714, 0.961, 2.651], [8.913, 1.219, 11.087], [0.149, 8.068, 7.141], [6.846, 6.177, 8.63], [1.923, 10.577, 4.117], [1.184, 4.984, 6.801], [2.018, 1.455, 2.754], [6.593, 2.007, 4.604]], "B": [[0.731, 10.5, 8.841], [2.629, 9.432, 8.071], [10.086, 4.214, 4.182], [6.176, 8.538, 10.126], [1.995, 9.775, 10.831], [4.638, 6.57, 5.132]], "O": [[7.025, 7.835, 2.845], [7.309, 0.741, 0.098], [7.149, 5.263, 10.091], [1.343, 6.961, 6.362], [0.709, 2.565, 2.46], [2.742, 10.595, 0.304], [3.079, 1.678, 6.785], [4.83, 8.416, 10.494], [4.585, 10.788, 6.139], [8.84, 9.286, 3.994], [1.96, 1.103, 4.57], [3.814, 7.624, 5.35], [10.142, 1.102, 4.268], [3.354, 1.431, 1.752], [3.314, 8.303, 8.279], [3.585, 10.314, 3.723], [10.327, 8.405, 5.765], [4.217, 1.319, 10.599], [9.951, 1.06, 1.156], [3.317, 3.094, 4.393], [4.046, 3.562, 9.242], [8.753, 3.131, 10.746], [0.914, 10.355, 10.159], [10.568, 7.563, 3.383], [3.515, 6.144, 9.811], [10.892, 2.799, 9.154], [5.975, 6.653, 4.96], [9.92, 3.939, 2.82], [1.781, 6.911, 3.821], [10.876, 5.172, 7.352], [6.419, 2.714, 9.805], [10.459, 7.501, 8.4], [1.183, 9.383, 7.957], [3.098, 10.697, 8.178], [7.356, 5.275, 3.067], [1.619, 9.224, 5.168], [6.197, 9.818, 4.306], [5.176, 10.876, 1.098], [9.979, 5.283, 9.76], [9.365, 0.754, 9.476], [0.298, 0.292, 8.2], [5.096, 1.212, 8.207], [6.898, 9.452, 10.864], [5.658, 3.432, 5.294], [8.334, 5.97, 7.742], [10.954, 5.276, 4.506], [8.564, 6.924, 4.742], [11.105, 3.759, 0.298], [9.487, 3.505, 5.133], [2.704, 5.014, 7.581], [7.251, 2.652, 3.145], [5.034, 4.165, 2.972], [7.537, 10.288, 1.996], [0.95, 11.226, 2.745], [5.291, 1.001, 4.154], [7.837, 1.433, 5.594], [0.648, 5.383, 2.099], [5.321, 5.573, 7.956], [6.619, 3.867, 0.898], [4.009, 5.334, 4.95], [1.259, 3.464, 5.89], [6.696, 7.832, 9.131], [10.001, 1.704, 6.925], [2.263, 8.441, 10.631]], "P": [[9.596, 8.054, 4.513], [4.562, 3.985, 4.428]], "Si": [[7.17, 6.618, 3.886], [2.197, 7.716, 5.172], [3.885, 0.428, 0.62], [6.707, 10.665, 0.629], [9.843, 5.998, 8.27], [4.02, 0.454, 7.303], [6.649, 3.933, 2.472], [4.898, 10.791, 4.523], [4.926, 2.231, 9.477], [7.319, 9.378, 3.259], [7.189, 3.818, 10.67], [10.223, 3.795, 10.235], [0.366, 6.267, 3.417], [9.365, 1.885, 5.454], [11.245, 3.906, 1.866], [3.527, 7.747, 9.846], [2.329, 2.36, 5.556], [10.385, 1.401, 8.445], [3.933, 5.07, 8.602]]}}, "run_times": ["melt and quench on the learned potential PET-MAD-S 1.6 (with VASP's single points, to correct its pressure), 6 runs (99 to 100 atoms): 3,733 to 8,906 s each on 4 vCPUs (AMD EPYC, Intel Xeon).", "r²SCAN+rVV10 relaxation in VASP, 6 runs (99 to 100 atoms): 258 to 942 s each on 16 vCPUs (AMD EPYC, Intel Xeon).", "r²SCAN response to a field in VASP, 4 runs (99 to 100 atoms): 1,187 to 1,846 s each on 16 vCPUs (AMD EPYC).", "r²SCAN+rVV10 force constants in VASP, 4 runs (99 to 100 atoms): 414 to 588 s each on 16 vCPUs (AMD EPYC, Intel Xeon).", "r²SCAN+rVV10 elastic constants in VASP, 6 runs (99 to 100 atoms): 768 to 1,219 s each on 16 vCPUs (AMD EPYC, Intel Xeon).", "HSE06 levels in VASP, 4 runs (99 to 100 atoms): 109 to 278 s each on 16 vCPUs (AMD EPYC).", "r²SCAN optical spectrum in VASP, 4 runs (99 to 100 atoms): 405 to 687 s each on 16 vCPUs (AMD EPYC).", "r²SCAN response to a field in VASP (again, by damped steps, as the Born charges had missed their sum rule), 2 runs (99 to 100 atoms): 1,126 to 2,744 s each on 16 vCPUs (AMD EPYC, Intel Xeon)."]}